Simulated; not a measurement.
{"formula": "Zn5SeS4", "space_group": "I-4m2", "property": "point defect", "of": {"defect": "interstitial S"}, "method": {"name": "r²SCAN supercell at one k-point, searched from several starting structures in PBEsol, corrected for its size, and set against HSE06's band edges", "program": "VASP 6.6.1, with our DFT code for the band edges and the permittivity, and pydefect 0.10.1 for the correction", "known_error": "This sort of defect wasn't checked systematically, but donors' levels deeper than 0.1 eV were 0.4 eV from measured ones on average, and anion vacancies' 0.6 eV; formation energies were 0.5 eV off for Schottky and Frenkel pairs, nearly all in halides, and a like calculation of neutral oxygen vacancies was 0.8 eV off."}, "notes": ["The remaining notes are on the crystal's structure and ground state.", "The gap in r²SCAN is typically 20 to 30% too narrow, by our tests."], "caution": "Some of these results are doubtful; see the notes after them.", "structure": {"cell": {"a": 3.851, "c": 27.201}, "sites": [["Zn", "2a", 0, 0, 0], ["Zn", "4e", 0, 0, 0.1957], ["Zn", "4e", 0, 0, 0.4022], ["Se", "2c", 0, 0.5, 0.25], ["S", "4f", 0, 0.5, 0.0489], ["S", "4f", 0, 0.5, 0.6468]], "relaxed_in": "r²SCAN", "starting_structure": "a calculated one from the Materials Project"}, "values": {"host_band_gap_eV": 3.05, "stable_charges": [1, 0, -2], "transition_levels": [{"charges": "+1/0", "above_valence_band_eV": 0.53, "below_conduction_band_eV": 2.51}, {"charges": "0/-2", "above_valence_band_eV": 2.93, "below_conduction_band_eV": 0.11}], "formation_energy_with_fermi_level_at_valence_band_top_eV": {"+2": 2.19, "+1": 1.96, "0": 2.49, "-2": 8.36}, "formation_energy_with_fermi_level_in_mid_gap_eV": 2.49, "growth_for_these_energies": {"favours_the_defect": "most", "chemical_potentials_from_elements_at_0_K_eV": {"S": -0.26}, "in_equilibrium_with": ["the phases into which the crystal would decompose, in its place", "elemental Se", "solid ZnS from the Materials Project", "solid ZnSe from the Materials Project"]}, "opposite_growth": {"chemical_potentials_from_elements_at_0_K_eV": {"S": -1.96}, "in_equilibrium_with": ["the phases into which the crystal would decompose, in its place", "elemental Zn", "solid ZnS from the Materials Project"], "adds_to_formation_energy_eV": 1.7}, "unpaired_electrons": {"+1": 1, "0": 0, "-2": 0}, "capture_of_a_carrier": {"charge_before": 1, "captures": "electron", "zero_phonon_line_eV": 2.51, "relaxation_energy_eV": 0.42, "mean_phonon_energy_meV": 34, "huang_rhys_factor": 12.6, "classical_barrier_to_nonradiative_capture_eV": 2.58, "emission_peak_if_radiative_eV": 2.09, "emission_width_at_300_K_eV": 0.37}}, "ground_state": {"method": "r²SCAN", "program": "our DFT code", "energy_above_hull_meV_per_atom": 6, "magnetic_order": "none"}, "notes_on_the_results": {"notes": ["Charges from +2 to −2 were calculated, in a supercell of 90 atoms whose images lie 11.6 Å apart. There, at one mean-value k-point, away from Γ, VASP relaxed 17 defect structures with PBEsol, and then, with r²SCAN, the best at each charge that the defect held. A relaxation stops, often at its first step in the second functional, once it is predicted to gain under 4 meV more in the first or 8 meV in the second, and that gain is counted. One that runs out of steps may have up to 50 meV left. The size correction (after Kumagai and Oba) uses a static permittivity of 8.7.", "Aligned by the mean electrostatic potential, HSE06's valence-band top lies 0.41 eV below r²SCAN's, and its conduction-band bottom 0.20 eV above r²SCAN's, whose gap is 2.43 eV with the supercell's settings. Unless it is said below, a deep level stays put while those edges move, so its depth changes by that edge's shift.", "The level (0/−2) takes more than one electron at once (negative U), and there the charge −1 lies 0.59 eV higher with its hole self-trapped (and its self-interaction taken out).", "At a charge of −2, it has 4 Zn at 2.26 Å. At a charge of 0, it has 1 S at 2.04 Å and 2 Zn at 2.26 to 2.33 Å, and one S atom has moved 1.1 Å away from it. At a charge of +1, with one unpaired electron and 60% of the atoms' spin on two S, it has 1 S at 1.97 Å and 2 Zn at 2.38 Å, and one S atom has moved 0.9 Å away from it.", "These energies put the crystal 6 meV per atom above its competing phases of other formulas, which is within the functional's error, so it is taken as level with them, which narrows the chemical potentials' range or fixes them. From its element at 0 K, whatever else that would form, it costs 0.26 eV less.", "At a charge of +1 the defect can capture an electron from the conduction-band bottom, which frees 2.51 eV. The atoms then move, by 4.5 amu^½ Å in mass-weighted distance, and give 0.42 eV to phonons, so the emission peaks at 2.09 eV. Of that relaxation, 0.10 eV is the correction for the cell's size, mostly for the ions' polarisation beyond it. The motion and its forces are only those within the cell. By the forces that set off that motion, the phonons' mean energy is 34 meV, and so the Huang–Rhys factor is 13. That makes the band 0.28 eV wide at half its height in the cold, and 0.37 eV at 300 K. The two states' parabolas cross 2.6 eV up, which is the classical barrier to capture without light. Any error in HSE06's gap passes into these energies. Stiff modes rule the phonons' mean energy, so the Huang–Rhys factor is a lower bound. In our tests in GaN, this method's emission peaks were 0.15 to 0.9 eV too low.", "That near the conduction-band bottom, and at so high a charge, (0/−2) may not lie in the gap at all, given the error of the correction for the cell's size.", "With the Fermi level at the valence-band top, the formation energy is 6.01 eV at a charge of −1. By these runs that charge is never stable.", "The level (0/−2) lies inside r²SCAN's own conduction band, and would leave the gap if it moved with that edge to HSE06's. Each charge's spin was chosen at a k-point that splits degenerate levels, and in PBEsol unless another came close there, so a higher one may be the true one. Only its likeliest places were calculated, so a lower one may have been missed. Only the nearest neighbours are listed, so longer bonds may be left out. HSE06 often makes so wide a gap too narrow, by a few tenths of an eV or, in the widest, by over 2 eV, so levels may lie further from one edge or both than is given, and one just inside the true gap may be missed. The edges' error also passes into the formation energies of charged states, and of those with a shallow or localised carrier."]}, "run_times": {"this_property": ["Our DFT code, r²SCAN single point (10 atoms, 49 k-points): 9 s on 4 vCPUs (AMD EPYC).", "Our DFT code, HSE06 single point (10 atoms, 49 k-points): 41 s on 16 vCPUs (AMD EPYC).", "Our DFT code, r²SCAN single point with band energies (10 atoms, 144 k-points, bands at 4 k-points): 14 s on 4 vCPUs (AMD EPYC).", "Our DFT code, r²SCAN DFPT Γ-point phonons, permittivity and Born charges with their ground state (10 atoms, 81 k-points, further k-points of its own for the field's response): 33 s on 16 vCPUs (AMD EPYC).", "pydefect, finite-size charge corrections, 22 runs: 2 to 10 s each on 4 vCPUs (AMD EPYC), summing to 73 s.", "Its runs, timed or not, include those on the perfect crystal, and any on an element, but not those behind its hull of competing phases."]}}